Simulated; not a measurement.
{"formula": "LiAcMn2H8", "space_group": "R-3", "property": "band gap", "method": {"name": "HSE06, without phonons or spin–orbit coupling, but for the values that name the coupling", "program": "dft", "known_error": "In our tests on 44 magnetic insulators of 3d metals, HSE06 missed the measured gap, mostly an edge of absorption, by 0.7 eV on average, and was usually too wide."}, "notes": ["Whether the gap is direct is judged in the zone of the magnetic cell, which is twice as large as the crystal's primitive cell and folds its bands.", "That is with the moments along c, and is only an estimate, since a magnet's band edges may be other states in the two methods.", "The remaining notes are on the crystal's structure and ground state.", "r²SCAN can choose the wrong magnetic order, or give one to a crystal that really has none."], "values": {"band_gap_eV": 2.32, "gap_type": "indirect, but nearly direct", "least_direct_gap_eV": 2.34, "band_gap_with_spin_orbit_eV": 2.27}, "structure": {"cell": {"a": 4.757, "c": 17.883}, "sites": [["Li", "3a", 0, 0, 0], ["Ac", "3b", 0, 0, 0.5], ["Mn", "6c", 0, 0, 0.3022], ["H", "6c", 0, 0, 0.1938], ["H", "18f", -0.0221, 0.2696, 0.3822]], "relaxed_in": "r²SCAN", "starting_structure": "a calculated one from the Alexandria database"}, "ground_state": {"method": "r²SCAN", "program": "dft", "energy_above_hull_meV_per_atom": 43, "band_gap_eV": 1.3, "band_gap_with_spin_orbit_eV": 1.26, "magnetic_order": "antiferromagnetic"}, "notes_on_the_results": {"notes": ["The gap with spin–orbit coupling is HSE06's, less the 0.05 eV that the coupling takes from the gap in r²SCAN on this structure."]}, "run_times": {"this_property": ["HSE06 single point with band energies (24 atoms, 49 k-points, bands at 3 k-points, spin-polarised): 24 s on 32 vCPUs (AMD EPYC)."]}}